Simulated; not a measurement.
{"formula": "Sr5AgZn2", "space_group": "I4/mcm", "property": "electric field gradients and quadrupole couplings", "method": {"name": "r²SCAN", "program": "dft", "known_error": "In our tests on 74 crystals, none a known magnet or with a U, 83 quadrupole couplings lay typically 10% from the measured ones, but small ones can be far off, and in four salts with nearly degenerate d orbitals Fe's Mössbauer splittings were mostly 1.6 to 3 times too large."}, "notes": ["The gradients are for atoms at rest. Vzz is the tensor's principal value of largest size. A coupling is the size of eQVzz/h, for the isotope's tabulated quadrupole moment Q (Stone, IAEA, INDC(NDS)-0833, 2021). A site's number counts its element's sites in the structure's order.", "The gradients are those of the magnetic state, whose order, uneven filling of the orbitals or slight distortion can give a site a gradient or an asymmetry that the structure's symmetry forbids. Where it makes a site's atoms differ, the largest is given. An NQR line leaves out the hyperfine field of that order, which would split it."], "caution": "Some of these results are doubtful; see the notes after them.", "values": {"sites": {"Sr1": {"Vzz_1e21_V_per_m2": 3.37, "asymmetry": 0.03, "isotope": "87Sr", "quadrupole_coupling_size_MHz": 24.9, "highest_NQR_line_MHz": 4.15}, "Sr2": {"Vzz_1e21_V_per_m2": 1.05, "asymmetry": 0.92, "isotope": "87Sr", "quadrupole_coupling_size_MHz": 7.78, "highest_NQR_line_MHz": 1.2}, "Ag": {"Vzz_1e21_V_per_m2": -5.43, "asymmetry": 0.01}, "Zn": {"Vzz_1e21_V_per_m2": 1.83, "asymmetry": 0.65, "Vzz_axis": "at right angles to c", "isotope": "67Zn", "quadrupole_coupling_size_MHz": 5.4, "highest_NQR_line_MHz": 1.51}}}, "structure": {"cell": {"a": 8.225, "c": 16.99}, "sites": [["Sr", "4c", 0, 0, 0], ["Sr", "16l", 0.1739, 0.6739, 0.1463], ["Ag", "4a", 0, 0, 0.25], ["Zn", "8h", 0.3918, 0.8918, 0]], "relaxed_in": "r²SCAN", "starting_structure": "a calculated one from the Alexandria database"}, "ground_state": {"method": "r²SCAN", "program": "dft", "energy_above_hull_meV_per_atom": null, "magnetic_order": "antiferromagnetic"}, "notes_on_the_results": {"notes": ["At Sr1, Sr2 and Ag, a coarser mesh of k-points may change the gradient by up to a quarter, or by 0.04 × 10²¹ V/m² where it is small.", "Where the asymmetry is near 1, Vzz's sign and axis say little.", "The remaining notes are on the crystal's structure and ground state.", "Each spin is spread over several atoms or lies between them. The spin density's absolute value adds up to 1.58 μB per formula unit, and the moments within atomic spheres, without their signs, to 0.12. The state that counts as parallel spins has a net moment of 0.65 μB per formula unit, though part of that state's own spin density is opposed, so that its absolute value adds up to 1.18. DFT often gives a metal weak moments that the real one lacks, so this one's may not be real."]}, "run_times": {"this_property": ["r²SCAN single point with electric field gradients, 2 runs (16 atoms, spin-polarised): 25 min (147 k-points) and 73 min (320 k-points) on 4 vCPUs (Intel Xeon).", "r²SCAN single point with electric field gradients, 2 runs (16 atoms, spin-polarised): 6.1 min (147 k-points) and 43 min (320 k-points) on 16 vCPUs (Intel Xeon).", "Together these used 20 vCPU-hours."]}}